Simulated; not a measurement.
{"formula": "CsPu2Br6", "space_group": "P-31m", "property": "relaxed structure and formation energy", "method": {"name": "r²SCAN+U (U = 1 eV on Pu)", "program": "dft", "known_error": "On 18 oxides and halides of Np and Pu in our tests, each left out of the fit of its elements' energies, it missed measured formation enthalpies by 0.04 eV per atom on average, but, partly against estimated enthalpies, it put some halides 0.05 to 0.27 too low."}, "notes": ["A learned potential took the relaxation's first steps, and DFT finished it. No distortion of lower symmetry was looked for, except any that an order of spins or orbitals brings, so the crystal may be unstable against one.", "The values with spin–orbit coupling rest on a further run, with no atom moved and the spins started along c. All the others leave it out.", "The hull is built from a list of measured and predicted phases of these elements, in the same method. Most of those were relaxed by a learned potential and then loosely by DFT, which in a few left the potential's cell as it was.", "The energies of the metals with a U, and of O₂, F₂ and Cl₂, each have a shift that is fitted to measured formation enthalpies.", "The density takes Pu's mass number as 244.", "The formation energy is relative to bcc Cs, Pu's fitted energy and solid Br₂.", "Our list of phases has no other structure of this formula, so none was compared.", "In our tests, r²SCAN+U put plutonium's dihalides, Pu₂Cl₅ and Pu₂Br₅ 40 to 110 meV per atom below mixtures of the metal and the trihalide. That is doubtful, since a study of the phase diagram of Pu and PuCl₃ found no lower chloride (Los Alamos report LADC-5728).", "The moments on plutonium are the spins alone, without the orbital moment, which opposes the spin and is usually as large or larger. The real moments on plutonium, and their order, may be quite different, or they may vanish. With five 5f electrons plutonium's real moment is about 1 μB at most, and with six it is zero, so a larger spin here doesn't mean a larger real moment.", "Plutonium has no stable isotope, so this crystal is radioactive.", "The formation energy isn't corrected for spin–orbit coupling.", "In our tests on NpO₂ and PuO₂, the gap in r²SCAN+U was 0.9 to 1.4 eV too narrow (against the measured gaps in McCleskey et al., J. Appl. Phys. 113, 013515, 2013).", "r²SCAN+U can choose the wrong magnetic order, or give one to a crystal that really has none."], "caution": "Some of these results are doubtful; see the notes after them.", "structure": {"cell": {"a": 7.699, "c": 7.856}, "sites": [["Cs", "1a", 0, 0, 0], ["Pu", "2d", "1/3", "2/3", 0.5], ["Br", "6k", 0.3778, 0, 0.2821]], "relaxed_in": "r²SCAN+U (U = 1 eV on Pu)", "before_relaxation": {"source": "a guess, made by putting other elements into another crystal's structure, and relaxing or resizing it with learned potentials", "space_group": "P-31m", "cell": {"a": 7.655, "c": 7.991}, "sites": [["Cs", "1a", 0, 0, 0], ["Pu", "2d", "1/3", "2/3", 0.5], ["Br", "6k", 0.3657, 0, 0.2917]]}}, "values": {"formation_energy_eV_per_atom": -2.024, "energy_above_hull_meV_per_atom": 2, "band_gap_eV": 0.24, "gap_is_direct": true, "least_direct_gap_eV": 0.24, "density_g_per_cm3": 4.53, "volume_Å3_per_atom": 44.81, "magnetic_order": "ferromagnetic", "kind_of_order_is_decided_in_this_method": false, "net_moment_μB_per_formula_unit": 11.0, "band_gap_with_spin_orbit_eV": 0.23, "dimensions_of_bonding": 3, "is_polar": false, "nearest_neighbours_Å": {"Pu–Br": 2.96, "Cs–Br": 3.66}, "neighbours": {"Cs": "6 Br at 3.66 Å [CsBr₆ octahedron]", "Pu": "6 Br at 2.96 Å [PuBr₆ octahedron, angles 83 to 99°]", "Br": "2 Pu at 2.96 Å (97° apart) and 1 Cs at 3.66 Å"}, "lowest_mixture_of_other_formulas": [{"formula": "Cs4Pu6Br19", "space_group": "I23", "share_of_atoms": 0.806, "formation_energy_eV_per_atom": -2.036, "structure_is_from": "Alexandria"}, {"formula": "Pu2Br5", "space_group": "P2_1/m", "share_of_atoms": 0.194, "formation_energy_eV_per_atom": -1.983, "structure_is_by_analogy": true}], "energy_above_that_mixture_meV_per_atom": 2}, "notes_on_the_results": {"notes": ["Through its 6 Br, Pu shares edges with 3 Pu. That count leaves out Cs.", "The magnetic order is undecided, since the lowest states are too close to rank with confidence.", "An order of the f orbitals strains the crystal by up to 2.0% and shifts atoms by up to 0.08 Å, which is averaged out in the structure that is given. Before that averaging, Pu has 6 Br (4 at 2.95 and 2 at 2.98 Å).", "Occupations of the f shells' natural orbitals, out of 1 for each spin, with U = 1 eV on Pu: Pu, majority 1.00 × 4, 0.99, 0.52, 0.04 and minority 0.02 × 3, 0.01 × 3, 0.00. These 5f orbitals are found without spin–orbit coupling, which would mix them, so the real states are combinations of them.", "The electrons with a U may settle in several states, and this is the lowest that a search found in this cell. The orbitals with a U have less symmetry than the starting structure, and the atoms were free to follow. An order of f orbitals can distort a crystal far more here than it really does.", "The band gap is direct, at M. Both edges of the gap belong to the majority spin. The valence bands are as high at L, to within 0.01 eV.", "Spin–orbit coupling changes the gap by at most a third, and on average narrows the direct gaps by under a third of the least one, so the bands are taken not to be inverted by it."]}, "run_times": {"relaxation_and_ground_state": ["The learned potential PET-OMat, first guess at the structure, which DFT may not use (9 atoms): 10 s on 4 vCPUs (AMD EPYC).", "r²SCAN+U single point, 10 runs (9 atoms, spin-polarised): from 20 s (16 k-points, light settings) to 2.2 min (3×3×3 k-mesh) on 4 vCPUs (Intel Xeon), summing to 9.5 min.", "r²SCAN+U single point, 12 runs (spin-polarised): from 9 s (18 atoms, 24 k-points, light settings) to 7.0 min (36 atoms, 16 k-points, light settings) on 16 vCPUs, summing to 17 min.", "r²SCAN+U search for the lowest filling of the orbitals, 3 runs (9 atoms, spin-polarised, light settings): from 12 s (8 k-points) to 3.6 min (2×2×2 k-mesh) on 4 vCPUs, summing to 7.2 min.", "r²SCAN+U relaxation, 6 runs (spin-polarised): from 73 s (9 atoms, 90 k-points, 2 steps) to 13 min (9 atoms, 60 k-points, 16 steps) on 16 vCPUs (Intel Xeon), summing to 27 min.", "r²SCAN+U single point with band energies, 2 runs (9 atoms, 108 k-points, spin-polarised): 62 s (bands at 20 k-points) and 78 s (bands at 113 k-points) on 16 vCPUs (Intel Xeon).", "r²SCAN+U single point with band energies (9 atoms, 32 k-points, bands at 17 k-points, spin-polarised): 1.9 min on 4 vCPUs (Intel Xeon).", "r²SCAN+U+SOC single point with band energies, 2 runs (9 atoms, 32 k-points): 1.7 min (bands at 17 k-points) and 7.5 min (with a search for the band edges over many further k-points) on 16 vCPUs.", "Together these used 16 vCPU-hours."]}}